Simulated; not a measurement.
{"formula": "TiNi2Rh", "space_group": "P4/mmm", "property": "magnetocrystalline anisotropy and orbital moments", "method": {"name": "r²SCAN with spin–orbit coupling, in the projected form, by second variation, summed by tetrahedra, without the spins' canting", "program": "dft", "known_error": "On 20 ferromagnetic metals in our tests, given their measured structures and orders, it had the measured easy direction for 16 and the anisotropy constant within a factor of two for 10, but another order can reverse its sign. r²SCAN has no unique form for spins that can tilt. On 60 random magnets with small cells, in the DFT code but with smearing, older PAW data and coarser k-meshes, the spin–orbit part in its multicollinear form, which we trust less, differed from the projected form's by a median of 21%, and had the other sign for 6."}, "notes": ["The anisotropy is for 0 K, and includes the dipolar energy. We haven't tested the orbital moments against measurements."], "caution": "The crystal's structure or ground state is in some doubt; see the notes after the results.", "values": {"anisotropy_constant_MJ_per_m3": -0.18, "anisotropy_energy_meV_per_magnetic_atom": -0.027, "easy_plane_at_right_angles_to": "c", "direction_is_clear_of_the_k_point_error": true, "spin_magnetisation_T": 0.17, "orbital_moments_μB": {"spins along c": {"Ti": -0.003, "Ni": 0.027, "Rh": 0.013}, "spins along a": {"Ti": -0.003, "Ni": 0.024, "Rh": 0.013}}}, "structure": {"cell": {"a": 3.615, "c": 3.774}, "sites": [["Ti", "1a", 0, 0, 0], ["Ni", "2e", 0, 0.5, 0.5], ["Rh", "1c", 0.5, 0.5, 0]], "relaxed_in": "r²SCAN", "starting_structure": "a calculated one from the Alexandria database"}, "ground_state": {"method": "r²SCAN", "program": "dft", "energy_above_hull_meV_per_atom": 0, "magnetic_order": "ferromagnetic"}, "notes_on_the_results": {"notes": ["Spin–orbit coupling is added to the collinear state by second variation. In r²SCAN the spin moments within atomic spheres are Ti −0.17, Ni 0.43, Rh 0.20 μB.", "The spins lie in the plane at right angles to c. Along c they cost 0.0275 meV per magnetic atom more, so K = −0.179 MJ/m³, to within about 0.026 from the k-points and how they are summed.", "In meV per magnetic atom, the energy along a less that along c is made of −0.0205 from spin–orbit coupling in second variation with smearing, −0.0059 from removing the smearing and −0.0010 from the dipolar fields between the atoms (without a sample's shape). Half the change in each element's spin–orbit energy is Ti +0.0019, Ni −0.0059, Rh −0.0159. That splits what two elements cause together equally between them, and would add up to the first part if second order were exact.", "Orbital moments are means over a site's atoms, projected on orthogonalised (Löwdin) atomic orbitals, in second variation, and positive where parallel to the atom's spin.", "The anisotropy field 2|K|/M would be 2.65 T, but no field, magnetic hardness or energy product is given as a value where μ₀M is under 0.2 T.", "The dipolar part is summed over the spin density of the run without spin–orbit coupling. It leaves out each atom's field on itself, taking an atom to be all the points that lie nearest to it.", "In its projected form, r²SCAN sees the spin density only along the direction that is being tested, so a tilt of the spins away from that direction has no exchange field. Symmetry lets the spins cant when they lie along some of these directions. The projected form leaves out the energy of that canting, which can exceed the whole anisotropy, and reverse its sign.", "The finest k-mesh has 6,912 points. The directions' energies are summed on it by tetrahedra, which have no smearing but converge more slowly with the k-mesh. The density, the spin and orbital moments and the elements' shares have a Gaussian smearing of 0.1 eV. The PAW data and the cutoff, of 528 eV, are the defaults of the DFT code.", "The remaining notes are on the crystal's structure and ground state.", "DFT often gives a metal weak moments that the real one lacks, so this one's may not be real."]}, "run_times": {"this_property": ["r²SCAN single point (4 atoms, 864 k-points, spin-polarised): 10 s on 4 vCPUs (Intel Xeon).", "NumPy and SciPy, dipolar sum over the spin density: 1 s on 4 vCPUs (Intel Xeon).", "r²SCAN single point with force-theorem magnetic anisotropy, continued from the converged state (4 atoms, 864 k-points, 6,912-point k-mesh for the non-self-consistent bands, spin-polarised): 72 s on 4 vCPUs (Intel Xeon).", "Together these used 5.5 vCPU-minutes."]}}